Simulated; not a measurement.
{"formula": "BaBePuN3", "space_group": "P2_1/m", "property": "electric field gradients and quadrupole couplings", "method": {"name": "r²SCAN", "program": "dft", "known_error": "In our tests on 74 crystals, none a known magnet or with a U, 83 quadrupole couplings lay typically 10% from the measured ones, but small ones can be far off, and in four salts with nearly degenerate d orbitals Fe's Mössbauer splittings were mostly 1.6 to 3 times too large."}, "notes": ["The gradients are for atoms at rest. Vzz is the tensor's principal value of largest size. A coupling is the size of eQVzz/h, for the isotope's tabulated quadrupole moment Q (Stone, IAEA, INDC(NDS)-0833, 2021). A site's number counts its element's sites in the structure's order.", "Spin–orbit coupling is left out, which can move the gradients at and beside Pu. In our tests it moved some heavy elements' by next to nothing, and Bi's in Bi₂Se₃ by over half.", "The gradients are those of the magnetic state, whose order, uneven filling of the orbitals or slight distortion can give a site a gradient or an asymmetry that the structure's symmetry forbids. Where it makes a site's atoms differ, the largest is given. An NQR line leaves out the hyperfine field of that order, which would split it.", "The remaining notes are on the crystal's structure and ground state.", "A partly filled 5f shell has several states in r²SCAN, and a calculation can end in one that is up to 0.1 eV per atom above the lowest, with another gap and another ranking of the magnetic orders. In our tests, r²SCAN's volumes for metals with moments on plutonium ran from 6% too small to 10% too large.", "The ground state's moments on plutonium are the spins alone, without the orbital moments that spin–orbit coupling brings. The real moments on plutonium, and their order, may be quite different, and in many such metals they vanish.", "DFT can miss strong correlation in the 5f bands of plutonium, so the real states at the Fermi level may be quite different.", "r²SCAN can give a metal moments that are too large, or that the real one lacks, and can choose the wrong order."], "caution": "Some of these results are doubtful; see the notes after them.", "structure": {"cell": {"a": 7.408, "b": 3.457, "c": 7.585, "beta": 107.8}, "sites": [["Ba", "2e", 0.2454, 0.25, 0.2004], ["Be", "2e", 0.6024, 0.25, 0.0681], ["Pu", "2e", 0.1646, 0.25, 0.6752], ["N", "2e", 0.4614, 0.25, 0.8469], ["N", "2e", 0.842, 0.25, 0.1331], ["N", "2e", 0.8583, 0.25, 0.535]], "relaxed_in": "r²SCAN", "starting_structure": "a calculated one from the Alexandria database"}, "values": {"sites": {"Ba": {"Vzz_1e21_V_per_m2": -16.1, "asymmetry": 0.55, "isotope": "137Ba", "quadrupole_coupling_size_MHz": 91.7, "highest_NQR_line_MHz": 48.1}, "Be": {"Vzz_1e21_V_per_m2": -0.56, "asymmetry": 0.0, "isotope": "9Be", "quadrupole_coupling_size_MHz": 0.714, "highest_NQR_line_MHz": 0.357}, "Pu": {"Vzz_1e21_V_per_m2": null}, "N1": {"Vzz_1e21_V_per_m2": -1.82, "asymmetry": 0.82, "Vzz_axis": "at 30° to its shortest bond (to Be)", "isotope": "14N", "quadrupole_coupling_size_MHz": 0.898, "highest_NQR_line_MHz": 0.858}, "N2": {"Vzz_1e21_V_per_m2": 0.74, "asymmetry": 0.28, "Vzz_axis": "at 68° to its shortest bond (to Be)", "isotope": "14N", "quadrupole_coupling_size_MHz": 0.365, "highest_NQR_line_MHz": 0.299}, "N3": {"Vzz_1e21_V_per_m2": 1.14, "asymmetry": 0.71, "Vzz_axis": "towards a neighbouring Pu", "isotope": "14N", "quadrupole_coupling_size_MHz": 0.564, "highest_NQR_line_MHz": 0.523}}}, "ground_state": {"method": "r²SCAN", "program": "dft", "energy_above_hull_meV_per_atom": 35, "magnetic_order": "ferromagnetic", "kind_of_order_is_decided_in_this_method": false}, "notes_on_the_results": {"notes": ["In 10²¹ V/m², Vzz comes out as +66.3 (asymmetry 0.15) at Pu. That isn't given as a value, since the f shell may be partly filled, and this calculation can't be relied on for which of its orbitals are filled.", "By Löwdin's projections, N1's p orbital along the axis of Vzz holds 1.38 electrons, and the two across it 1.37 each on average; N2's p orbital along the axis of Vzz holds 1.34 electrons, and the two across it 1.36 each on average; N3's p orbital along the axis of Vzz holds 1.26 electrons, and the two across it 1.32 each on average. These counts move charge from anions to cations, so they compare only between sites with like neighbours, and to about 0.03 electron. In our tests an imbalance of under 0.2 electron followed the gradient poorly.", "At Ba and Be, a coarser mesh of k-points may change the gradient by up to a quarter, or by 0.04 × 10²¹ V/m² where it is small.", "Where the asymmetry is near 1, Vzz's sign and axis say little.", "The remaining notes are on the crystal's structure and ground state.", "The magnetic order is undecided, since the lowest states are too close to rank with confidence.", "The ground state's bands, in r²SCAN, touch or overlap only slightly, and that functional can close a real gap."]}, "run_times": {"this_property": ["r²SCAN single point with electric field gradients, 2 runs (12 atoms, spin-polarised): 54 s (448 k-points) and 3.2 min (1,080 k-points) on 16 vCPUs (Intel Xeon).", "r²SCAN single point (12 atoms, 448 k-points, spin-polarised): 29 s on 16 vCPUs (AMD EPYC).", "Together these used 73 vCPU-minutes."]}}